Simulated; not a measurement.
{"formula": "PrPt3B", "space_group": "P4mm", "property": "plasma frequency and Fermi velocity", "method": {"name": "r²SCAN", "program": "Our DFT code and BoltzTraP2 26.3.1", "known_error": "In our tests on 28 metals, its plasma frequencies missed the measured ones by 13% in the median and were mostly too high, most of all in the magnets Fe and FeSn, at 1.7 and 2.6 times the measured."}, "notes": ["BoltzTraP2 interpolated the bands from 225 irreducible k-points. The sums over the Fermi surface are at 300 K, without spin–orbit coupling. The plasma frequency is Drude's, unscreened. All electrons are taken to have one mean free path λ, which isn't calculated. Correlations that make electrons heavier are left out.", "The remaining notes are on the crystal's structure and ground state.", "Pr is calculated as trivalent, with its 4f electrons held in the core, so their moment and levels are left out. Its PAW file is pslibrary's, regenerated with an added f projector that was set by agreement with VASP.", "The ground state's values with spin–orbit coupling are our DFT code's without it, plus the changes that VASP finds in r²SCAN, since our DFT code can't add it with our PAW files that hold 4f electrons in the core."], "values": {"plasma_frequency_eV": 3.74, "rms_fermi_velocity_1e5_m_per_s": 8.67, "resistivity_times_mean_free_path_1e-16_ohm_m2": 30.8, "lowest_plasma_frequency_eV": 3.71, "highest_plasma_frequency_eV": 3.78, "resistivity_times_mean_free_path_along_best_axis_1e-16_ohm_m2": 29.5, "resistivity_times_mean_free_path_along_worst_axis_1e-16_ohm_m2": 31.5}, "structure": {"cell": {"a": 4.036, "c": 5.092}, "sites": [["Pr", "1a", 0, 0, 0], ["Pt", "1b", 0.5, 0.5, 0.116], ["Pt", "2c", 0.5, 0, 0.5165], ["B", "1b", 0.5, 0.5, 0.7028]], "relaxed_in": "r²SCAN", "starting_structure": "a measured one from the Crystallography Open Database"}, "ground_state": {"method": "r²SCAN", "program": "our DFT code", "energy_above_hull_meV_per_atom": 0, "magnetic_order_without_4f_moments": "none"}, "notes_on_the_results": {"notes": ["The plasma frequency is 3.71 eV in the ab plane and 3.78 along c, with a root mean square of 3.74. On their own k-mesh, these sums have 0.12 states per eV and atom at the Fermi level.", "The resistivity times λ is 31.5 × 10⁻¹⁶ Ω m² in the ab plane and 29.5 along c, with a harmonic mean of 30.8."]}, "run_times": {"this_property": ["Our DFT code, r²SCAN single point with band energies, 3 runs (5 atoms, 490 k-points): from 14 s (bands at 100 k-points) to 19 s (bands at 320 k-points) on 4 vCPUs (AMD EPYC), summing to 48 s.", "BoltzTraP2, band interpolation and Boltzmann transport, 2 runs (5 atoms, 4 bands): 12 s (100 irreducible k-points) and 14 s (225 irreducible k-points) on 4 vCPUs (AMD EPYC).", "Together these used 4.9 vCPU-minutes."]}}